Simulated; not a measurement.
{"formula": "Sc5IrGa2", "space_group": "I4/mcm", "property": "optical response and colour of a metal", "method": {"name": "r²SCAN", "program": "dft", "known_error": "In our tests on 21 metals, its reflectance near 633 nm missed the measured one by 4 percentage points in the median, but by 19 to 28 in copper, TiN and AuAl₂, and in an earlier test by 38 in VN."}, "notes": ["The spectrum is that of independent particles, without local fields or spin–orbit coupling. The free electrons' damping isn't calculated, but taken as 0.1 eV. The transitions between bands are smeared by 0.1 eV, and their lifetimes, which would smooth peaks and dips, are left out.", "A reflectance is a flat surface's at normal incidence, and the colour is that of its mirror reflection in daylight. They and ε are means over polarisations. The film is free-standing and has that mean ε, and the sunlight is AM1.5G. The sphere is far smaller than the wavelength, and a value for a range is a mean over photon energy.", "The lowest plasmon is taken as the first energy at which ε₁ rises through zero with an ε₂ under 2, or under 5 if that zero is sharp. The strongest peak of energy loss can lie far higher. Over 8 eV ε₁ often grazes zero, so the plasmon can be many eV wide, and another zero could have counted. Its energy hasn't been tested against measurement."], "structure": {"cell": {"a": 6.914, "c": 13.486}, "sites": [["Sc", "4c", 0, 0, 0], ["Sc", "16l", 0.1763, 0.6763, 0.1495], ["Ir", "4a", 0, 0, 0.25], ["Ga", "8h", 0.3757, 0.8757, 0]], "relaxed_in": "r²SCAN", "starting_structure": "a calculated one from the Alexandria database"}, "values": {"unscreened_plasma_energy_of_free_electrons_eV": 1.89, "least_unscreened_plasma_energy_over_polarisations_eV": 1.64, "polarisation_of_plasmon_and_onset": "across c", "lowest_plasmon_eV": 14.11, "interband_onset_eV": null, "reflectance_percent": {"450 nm": 43, "550 nm": 48, "633 nm": 52, "650 nm": 53}, "permittivity_at_633_nm": {"ε1": -2.5, "ε2": 14}, "interband_ε2": {"0.5 eV": 73, "0.75 eV": 62, "1 eV": 41, "1.25 eV": 33, "1.5 eV": 22, "2 eV": 14, "3 eV": 11, "5 eV": 7.6}, "plasmonic_quality_−ε1/ε2_at_633_nm": 0.17, "colour_CIELAB": {"L*": 75, "a*": 2, "b*": 6, "C*": 6}, "sunlight_absorbed_by_an_opaque_piece_percent": 43, "daylight_through_a_10_nm_film_percent": 33, "width_of_hyperbolic_range_eV": 0.0, "absorption_of_a_small_sphere_in_water_um2_per_um3": {"400 to 700 nm": 19, "700 to 1350 nm": 5.5}, "mean_interband_ε2_from_800_to_2500_nm": 45}, "ground_state": {"method": "r²SCAN", "program": "dft", "energy_above_hull_meV_per_atom": 78, "magnetic_order": "none"}, "notes_on_the_results": {"notes": ["The free electrons' plasma energy is 1.89 eV (2.0 across c and 1.6 along c). The plasmon is given for light polarised across c, where the crystal conducts best. That polarisation's ε₁ first rises through zero at 0.16 eV, but with an ε₂ of 203 that is too damped to count as a plasmon. The lowest zero that is sharp, or has little loss, is the plasmon at 14.11 eV.", "For light polarised across c, the ε₂ of the transitions between bands is already over 1 at 0.3 eV, the lowest energy that is looked at, so no onset is given. A clear window, in which it stays under 1 just above the plasmon, is looked for only where the plasmon lies under 5 eV.", "At 633 nm, by axis, ε is −5.0 + 14i across c and 2.7 + 14i along c. Depending on the polarisation, it reflects 56% across c and 44% along c, a contrast of 12 points.", "The absorption of a small sphere of it in water has no strong, clear peak between 0.5 and 5 eV, but rises to 67 μm² per μm³ by 5 eV. The sphere's plasmon needs ε₁ near −3.5 and a small ε₂.", "From 1.63 eV to 2.60 eV, ε₁ is negative for one polarisation and positive for another, and that is the widest of several such stretches. But to count as hyperbolic it has to be larger in size than ε₂ in both, and no such range is 0.05 eV wide. Within that stretch it comes nearest at 2.08 eV, where ε is −4.7 + 13i across c and 5.5 + 14i along c."]}, "run_times": {"this_property": ["r²SCAN single point with independent-particle optics (16 atoms, 200 k-points, 100-point k-mesh for the optics, 253 bands, k·p interpolation between the k-points): 3.5 min on 4 vCPUs (Intel Xeon)."]}}